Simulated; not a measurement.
{"material": "amorphous Ta₀.₆B₀.₄O₂.₁ on GaN", "family": "amorphous insulators on GaN and silicon carbide", "design": {"channel": "GaN", "host": "Ta", "guest": "B", "share": 0.4, "nitrogen": 0}, "what": "one periodic stack of amorphous Ta₀.₆B₀.₄O₂.₁ and GaN(0001), with two interfaces", "formula": "Ga120Ta22B14H18N120O85", "method": "Quenched from the melt with the learned potential PET-MAD, and partly relaxed in r²SCAN with the channel's inner planes held. The barriers use this stack's line-up, HSE06 edges for the channel, and dielectric-dependent PBE0 edges for the vibrating glass. The channel is two mirrored halves, whose backs are capped with hydrogen and face each other across a gap.", "check_against_measurements": {"summary": "Barriers for holes were compared with 18 photoemission values from three groups, mostly of simple oxides on GaN. A change of insulator within one group's values was 0.63 eV off, against 1.03 eV for predicting no change, but among the metal oxides alone it was hardly better than predicting no change. Barriers for electrons failed the same check (1.6 eV off, no better than no change), and oxynitrides, the interface's own dipole and the other properties are unchecked.", "properties": {"barrier for holes": {"bar": "missed, with an error in a change of 0.63 eV, where 0.5 was allowed and predicting no change gives 1.03", "least_change_taken_as_resolved": "0.65 eV"}}, "failed": {"barrier for electrons": "an error in a change of 1.63 eV, against a bar of 0.50 and 1.60 for predicting no change"}}, "known_limit": "Against 12 measured cases on GaN and SiC, ten of this method's conduction edges were within about 0.8 eV, as often high as low. MgO's was about 3 eV too low, and that of an oxide of Al and Ti 1.5 eV too high. So a change in the barrier for electrons between insulators was no better than predicting none.", "caveats": ["By our own rule, a cell is partly crystallised if its cations' strongest Bragg peak is over half a perfect crystal's. Glassy ones have 0.15 to 0.4 of it, and some lie between.", "The hybrid's gaps of these glasses can miss those of real films by about 2 eV either way. Silica's is 9.9 eV against a measured 8.9 (Afanas'ev and Stesmans, 2000), and MgO's barriers on GaN are 2.3 eV for holes and 0.1 for electrons, against a measured 1.2 and 2.8 (Supardan and colleagues, 2019)."], "against_photoemission": "This very pair wasn't compared. In the check's Ta₂O₅ on GaN, the insulator's conduction edge over the channel's valence edge is 0.78 eV above one group's measured value, and the barrier for holes is 0.44 eV above one group's measured value. This design may miss by another amount.", "quench_ps": 13.8, "partly_crystallised": false, "strongest_bragg_peak_of_the_cations": 0.228, "barriers_ev": {"electrons": 1.587, "holes": 1.709}, "r2scan_gap_at_one_k_point_ev": 1.853, "largest_force_left_ev_angstrom": 0.024, "structure_from_learned_potential": {"lattice_angstrom": [[9.567, 5.524, 0.0], [-9.567, 5.524, 0.0], [0.0, 0.0, 47.292]], "sites_fractional": [["Ga", 0.001, 0.5047, 0.5911], ["Ga", 0.1654, 0.8351, 0.593], ["Ga", 0.0006, 0.0028, 0.5933], ["Ga", 0.1637, 0.3381, 0.5905], ["Ga", 0.3327, 0.671, 0.5925], ["Ga", 0.3326, 0.1664, 0.5916], ["Ga", 0.5042, 0.5052, 0.5943], ["Ga", 0.661, 0.8362, 0.5943], ["Ga", 0.4938, 0.0012, 0.594], ["Ga", 0.6678, 0.3322, 0.5962], ["Ga", 0.8334, 0.6706, 0.5933], ["Ga", 0.8327, 0.1734, 0.5944], ["N", 0.1665, 0.6708, 0.5787], ["N", 0.3303, 0.0013, 0.5776], ["N", 0.1672, 0.171, 0.5793], ["N", 0.3361, 0.5025, 0.58], ["N", 0.4976, 0.8377, 0.5793], ["N", 0.5026, 0.3354, 0.5815], ["N", 0.6679, 0.6729, 0.58], ["N", 0.8319, 0.004, 0.5816], ["N", 0.6638, 0.1663, 0.5804], ["N", 0.8303, 0.5017, 0.5804], ["N", 0.9993, 0.8366, 0.5796], ["N", 0.9967, 0.3356, 0.5781], ["Ga", 0.1671, 0.6678, 0.538], ["Ga", 0.3332, 0.9997, 0.5377], ["Ga", 0.1669, 0.1667, 0.5382], ["Ga", 0.3345, 0.5007, 0.5385], ["Ga", 0.4998, 0.8346, 0.5386], ["Ga", 0.5011, 0.3337, 0.5393], ["Ga", 0.6671, 0.668, 0.5388], ["Ga", 0.8328, 0.0007, 0.5394], ["Ga", 0.6659, 0.1665, 0.5392], ["Ga", 0.8322, 0.4998, 0.5389], ["Ga", 0.0004, 0.8338, 0.5385], ["Ga", 0.9988, 0.333, 0.5376], ["N", 0.0, 0.5, 0.5248], ["N", 0.1667, 0.8333, 0.5248], ["N", 0.0, 0.0, 0.5248], ["N", 0.1667, 0.3333, 0.5248], ["N", 0.3333, 0.6667, 0.5248], ["N", 0.3333, 0.1667, 0.5248], ["N", 0.5, 0.5, 0.5248], ["N", 0.6667, 0.8333, 0.5248], ["N", 0.5, 0.0, 0.5248], ["N", 0.6667, 0.3333, 0.5248], ["N", 0.8333, 0.6667, 0.5248], ["N", 0.8333, 0.1667, 0.5248], ["Ga", 0.0, 0.5, 0.4834], ["Ga", 0.1667, 0.8333, 0.4834], ["Ga", 0.0, 0.0, 0.4834], ["Ga", 0.1667, 0.3333, 0.4834], ["Ga", 0.3333, 0.6667, 0.4834], ["Ga", 0.3333, 0.1667, 0.4834], ["Ga", 0.5, 0.5, 0.4834], ["Ga", 0.6667, 0.8333, 0.4834], ["Ga", 0.5, 0.0, 0.4834], ["Ga", 0.6667, 0.3333, 0.4834], ["Ga", 0.8333, 0.6667, 0.4834], ["Ga", 0.8333, 0.1667, 0.4834], ["N", 0.1667, 0.6667, 0.4699], ["N", 0.3333, 1.0, 0.4699], ["N", 0.1667, 0.1667, 0.4699], ["N", 0.3333, 0.5, 0.4699], ["N", 0.5, 0.8333, 0.4699], ["N", 0.5, 0.3333, 0.4699], ["N", 0.6667, 0.6667, 0.4699], ["N", 0.8333, 1.0, 0.4699], ["N", 0.6667, 0.1667, 0.4699], ["N", 0.8333, 0.5, 0.4699], ["N", 0.0, 0.8333, 0.4699], ["N", 1.0, 0.3333, 0.4699], ["Ga", 0.1667, 0.6667, 0.4285], ["Ga", 0.3333, 1.0, 0.4285], ["Ga", 0.1667, 0.1667, 0.4285], ["Ga", 0.3333, 0.5, 0.4285], ["Ga", 0.5, 0.8333, 0.4285], ["Ga", 0.5, 0.3333, 0.4285], ["Ga", 0.6667, 0.6667, 0.4285], ["Ga", 0.8333, 1.0, 0.4285], ["Ga", 0.6667, 0.1667, 0.4285], ["Ga", 0.8333, 0.5, 0.4285], ["Ga", 0.0, 0.8333, 0.4285], ["Ga", 1.0, 0.3333, 0.4285], ["N", 0.0, 0.5, 0.415], ["N", 0.1667, 0.8333, 0.415], ["N", 0.0, 0.0, 0.415], ["N", 0.1667, 0.3333, 0.415], ["N", 0.3333, 0.6667, 0.415], ["N", 0.3333, 0.1667, 0.415], ["N", 0.5, 0.5, 0.415], ["N", 0.6667, 0.8333, 0.415], ["N", 0.5, 0.0, 0.415], ["N", 0.6667, 0.3333, 0.415], ["N", 0.8333, 0.6667, 0.415], ["N", 0.8333, 0.1667, 0.415], ["Ga", 0.0, 0.5, 0.3736], ["Ga", 0.1667, 0.8333, 0.3736], ["Ga", 0.0, 0.0, 0.3736], ["Ga", 0.1667, 0.3333, 0.3736], ["Ga", 0.3333, 0.6667, 0.3736], ["Ga", 0.3333, 0.1667, 0.3736], ["Ga", 0.5, 0.5, 0.3736], ["Ga", 0.6667, 0.8333, 0.3736], ["Ga", 0.5, 0.0, 0.3736], ["Ga", 0.6667, 0.3333, 0.3736], ["Ga", 0.8333, 0.6667, 0.3736], ["Ga", 0.8333, 0.1667, 0.3736], ["N", 0.1667, 0.6667, 0.3601], ["N", 0.3333, 1.0, 0.3601], ["N", 0.1667, 0.1667, 0.3601], ["N", 0.3333, 0.5, 0.3601], ["N", 0.5, 0.8333, 0.3601], ["N", 0.5, 0.3333, 0.3601], ["N", 0.6667, 0.6667, 0.3601], ["N", 0.8333, 1.0, 0.3601], ["N", 0.6667, 0.1667, 0.3601], ["N", 0.8333, 0.5, 0.3601], ["N", 0.0, 0.8333, 0.3601], ["N", 1.0, 0.3333, 0.3601], ["H", 0.3333, 1.0, 0.3385], ["H", 0.1667, 0.1667, 0.3385], ["H", 0.3333, 0.5, 0.3385], ["H", 0.5, 0.8333, 0.3385], ["H", 0.6667, 0.6667, 0.3385], ["H", 0.6667, 0.1667, 0.3385], ["H", 0.8333, 0.5, 0.3385], ["H", 0.0, 0.8333, 0.3385], ["H", 1.0, 0.3333, 0.3385], ["Ga", 0.0026, 0.5009, 0.9973], ["Ga", 0.1712, 0.8382, 0.9987], ["Ga", 0.0025, 0.0019, 0.0014], ["Ga", 0.1722, 0.3369, 0.0018], ["Ga", 0.3395, 0.6763, 0.9999], ["Ga", 0.3373, 0.1716, 0.9995], ["Ga", 0.5018, 0.5015, 0.0038], ["Ga", 0.6688, 0.8324, 0.0011], ["Ga", 0.5063, 0.0013, 0.001], ["Ga", 0.6661, 0.3291, 0.9999], ["Ga", 0.8347, 0.6635, 0.0014], ["Ga", 0.8365, 0.165, 0.0028], ["N", 0.1671, 0.6695, 0.0122], ["N", 0.3386, 0.0044, 0.0128], ["N", 0.1703, 0.1686, 0.0143], ["N", 0.3364, 0.5079, 0.0143], ["N", 0.5066, 0.8368, 0.015], ["N", 0.5025, 0.3334, 0.0141], ["N", 0.6702, 0.667, 0.0151], ["N", 0.8356, 0.9976, 0.0144], ["N", 0.6699, 0.1666, 0.0149], ["N", 0.8347, 0.4957, 0.0128], ["N", 0.0019, 0.8328, 0.0131], ["N", 0.004, 0.3361, 0.013], ["Ga", 0.1664, 0.667, 0.054], ["Ga", 0.334, 0.0005, 0.0544], ["Ga", 0.1676, 0.1669, 0.0552], ["Ga", 0.3336, 0.5019, 0.0554], ["Ga", 0.5009, 0.8337, 0.0554], ["Ga", 0.5004, 0.3324, 0.0552], ["Ga", 0.6676, 0.6673, 0.0557], ["Ga", 0.8334, 0.9991, 0.0554], ["Ga", 0.6665, 0.1664, 0.0555], ["Ga", 0.8337, 0.4987, 0.0544], ["Ga", 0.0007, 0.8331, 0.0547], ["Ga", 0.0008, 0.3347, 0.0547], ["N", 0.0, 0.5, 0.0685], ["N", 0.1667, 0.8333, 0.0685], ["N", 0.0, 0.0, 0.0685], ["N", 0.1667, 0.3333, 0.0685], ["N", 0.3333, 0.6667, 0.0685], ["N", 0.3333, 0.1667, 0.0685], ["N", 0.5, 0.5, 0.0685], ["N", 0.6667, 0.8333, 0.0685], ["N", 0.5, 0.0, 0.0685], ["N", 0.6667, 0.3333, 0.0685], ["N", 0.8333, 0.6667, 0.0685], ["N", 0.8333, 0.1667, 0.0685], ["Ga", 0.0, 0.5, 0.1098], ["Ga", 0.1667, 0.8333, 0.1098], ["Ga", 0.0, 0.0, 0.1098], ["Ga", 0.1667, 0.3333, 0.1098], ["Ga", 0.3333, 0.6667, 0.1098], ["Ga", 0.3333, 0.1667, 0.1098], ["Ga", 0.5, 0.5, 0.1098], ["Ga", 0.6667, 0.8333, 0.1098], ["Ga", 0.5, 0.0, 0.1098], ["Ga", 0.6667, 0.3333, 0.1098], ["Ga", 0.8333, 0.6667, 0.1098], ["Ga", 0.8333, 0.1667, 0.1098], ["N", 0.1667, 0.6667, 0.1234], ["N", 0.3333, 1.0, 0.1234], ["N", 0.1667, 0.1667, 0.1234], ["N", 0.3333, 0.5, 0.1234], ["N", 0.5, 0.8333, 0.1234], ["N", 0.5, 0.3333, 0.1234], ["N", 0.6667, 0.6667, 0.1234], ["N", 0.8333, 1.0, 0.1234], ["N", 0.6667, 0.1667, 0.1234], ["N", 0.8333, 0.5, 0.1234], ["N", 0.0, 0.8333, 0.1234], ["N", 1.0, 0.3333, 0.1234], ["Ga", 0.1667, 0.6667, 0.1648], ["Ga", 0.3333, 1.0, 0.1648], ["Ga", 0.1667, 0.1667, 0.1648], ["Ga", 0.3333, 0.5, 0.1648], ["Ga", 0.5, 0.8333, 0.1648], ["Ga", 0.5, 0.3333, 0.1648], ["Ga", 0.6667, 0.6667, 0.1648], ["Ga", 0.8333, 1.0, 0.1648], ["Ga", 0.6667, 0.1667, 0.1648], ["Ga", 0.8333, 0.5, 0.1648], ["Ga", 0.0, 0.8333, 0.1648], ["Ga", 1.0, 0.3333, 0.1648], ["N", 0.0, 0.5, 0.1783], ["N", 0.1667, 0.8333, 0.1783], ["N", 0.0, 0.0, 0.1783], ["N", 0.1667, 0.3333, 0.1783], ["N", 0.3333, 0.6667, 0.1783], ["N", 0.3333, 0.1667, 0.1783], ["N", 0.5, 0.5, 0.1783], ["N", 0.6667, 0.8333, 0.1783], ["N", 0.5, 0.0, 0.1783], ["N", 0.6667, 0.3333, 0.1783], ["N", 0.8333, 0.6667, 0.1783], ["N", 0.8333, 0.1667, 0.1783], ["Ga", 0.0, 0.5, 0.2197], ["Ga", 0.1667, 0.8333, 0.2197], ["Ga", 0.0, 0.0, 0.2197], ["Ga", 0.1667, 0.3333, 0.2197], ["Ga", 0.3333, 0.6667, 0.2197], ["Ga", 0.3333, 0.1667, 0.2197], ["Ga", 0.5, 0.5, 0.2197], ["Ga", 0.6667, 0.8333, 0.2197], ["Ga", 0.5, 0.0, 0.2197], ["Ga", 0.6667, 0.3333, 0.2197], ["Ga", 0.8333, 0.6667, 0.2197], ["Ga", 0.8333, 0.1667, 0.2197], ["N", 0.1667, 0.6667, 0.2332], ["N", 0.3333, 1.0, 0.2332], ["N", 0.1667, 0.1667, 0.2332], ["N", 0.3333, 0.5, 0.2332], ["N", 0.5, 0.8333, 0.2332], ["N", 0.5, 0.3333, 0.2332], ["N", 0.6667, 0.6667, 0.2332], ["N", 0.8333, 1.0, 0.2332], ["N", 0.6667, 0.1667, 0.2332], ["N", 0.8333, 0.5, 0.2332], ["N", 0.0, 0.8333, 0.2332], ["N", 1.0, 0.3333, 0.2332], ["H", 0.3333, 1.0, 0.2548], ["H", 0.1667, 0.1667, 0.2548], ["H", 0.3333, 0.5, 0.2548], ["H", 0.5, 0.8333, 0.2548], ["H", 0.6667, 0.6667, 0.2548], ["H", 0.6667, 0.1667, 0.2548], ["H", 0.8333, 0.5, 0.2548], ["H", 0.0, 0.8333, 0.2548], ["H", 1.0, 0.3333, 0.2548], ["O", 0.4905, 0.0729, 0.7495], ["O", 0.0103, 0.8796, 0.6822], ["O", 0.0393, 0.5515, 0.9089], ["O", 0.5059, 0.2778, 0.7843], ["O", 0.187, 0.8935, 0.9609], ["O", 0.9075, 0.5682, 0.7971], ["B", 0.3346, 0.632, 0.6567], ["O", 0.8552, 0.3438, 0.9261], ["O", 0.5657, 0.7942, 0.8982], ["O", 0.2174, 0.3597, 0.9639], ["B", 0.0964, 0.9771, 0.8143], ["O", 0.0002, 0.9849, 0.8314], ["Ta", 0.4628, 0.8602, 0.8157], ["O", 0.2416, 0.1428, 0.6853], ["O", 0.2639, 0.2029, 0.9117], ["Ta", 0.3612, 0.1012, 0.7784], ["B", 0.7867, 0.2976, 0.6461], ["O", 0.2, 0.8706, 0.6311], ["B", 0.8611, 0.6105, 0.865], ["Ta", 0.1065, 0.7015, 0.7963], ["Ta", 0.9796, 0.9338, 0.871], ["O", 0.9463, 0.1708, 0.7582], ["O", 0.9696, 0.2581, 0.8043], ["O", 0.4504, 0.5674, 0.8593], ["O", 0.21, 0.0867, 0.8017], ["O", 0.0721, 0.3707, 0.721], ["O", 0.0377, 0.2134, 0.6779], ["O", 0.5015, 0.7266, 0.8007], ["O", 0.8959, 0.0335, 0.8875], ["Ta", 0.2005, 0.5098, 0.7482], ["O", 0.9506, 0.7504, 0.8651], ["O", 0.0853, 0.4608, 0.8667], ["O", 0.3003, 0.119, 0.6311], ["O", 0.0158, 0.5145, 0.959], ["O", 0.6524, 0.5569, 0.792], ["O", 0.7546, 0.2602, 0.7731], ["Ta", 0.6742, 0.6591, 0.9428], ["B", 0.2302, 0.1957, 0.8822], ["B", 0.4323, 0.7779, 0.9013], ["O", 0.2563, 0.0947, 0.7446], ["O", 0.768, 0.7383, 0.9093], ["O", 0.5238, 0.4575, 0.6794], ["B", 0.4755, 0.4471, 0.6521], ["O", 0.4143, 0.8589, 0.9205], ["Ta", 0.7777, 0.1939, 0.812], ["O", 0.3656, 0.7329, 0.9631], ["O", 0.8037, 0.5997, 0.6952], ["O", 0.1149, 0.3084, 0.629], ["Ta", 0.6576, 0.211, 0.7367], ["Ta", 0.7193, 0.4314, 0.7879], ["O", 0.4642, 0.6969, 0.6698], ["B", 0.032, 0.2581, 0.779], ["O", 0.028, 0.5045, 0.6293], ["Ta", 0.8461, 0.7423, 0.6681], ["O", 0.1166, 0.551, 0.7774], ["O", 0.5823, 0.2701, 0.7068], ["B", 0.9721, 0.4725, 0.9324], ["O", 0.1669, 0.3492, 0.7724], ["B", 0.0108, 0.5118, 0.8809], ["O", 0.6454, 0.0138, 0.8017], ["O", 0.2434, 0.3092, 0.8689], ["Ta", 0.2648, 0.4911, 0.8766], ["Ta", 0.6247, 0.6515, 0.8779], ["O", 0.7177, 0.3241, 0.8211], ["B", 0.4323, 0.8555, 0.9491], ["Ta", 0.7094, 0.1778, 0.9411], ["Ta", 0.9495, 0.1773, 0.7179], ["O", 0.5291, 0.5223, 0.9139], ["Ta", 0.1666, 0.1815, 0.6513], ["O", 0.4508, 0.0216, 0.6308], ["O", 0.3271, 0.195, 0.9597], ["O", 0.6703, 0.0747, 0.9061], ["O", 0.0524, 0.9224, 0.9099], ["O", 0.6645, 0.7989, 0.9623], ["O", 0.5585, 0.5232, 0.7378], ["O", 0.805, 0.6375, 0.9627], ["O", 0.391, 0.6047, 0.7514], ["O", 0.8174, 0.1404, 0.9642], ["O", 0.6985, 0.3346, 0.635], ["B", 0.592, 0.7732, 0.6566], ["O", 0.1767, 0.8054, 0.762], ["O", 0.5048, 0.4961, 0.9642], ["O", 0.5604, 0.5329, 0.6318], ["O", 0.3396, 0.3551, 0.6465], ["O", 0.7067, 0.788, 0.673], ["O", 0.1928, 0.8622, 0.7139], ["O", 0.1782, 0.0712, 0.8695], ["O", 0.8635, 0.697, 0.6319], ["O", 0.2568, 0.7295, 0.8201], ["O", 0.0241, 0.031, 0.632], ["O", 0.3183, 0.6538, 0.6299], ["O", 0.9101, 0.5197, 0.8659], ["O", 0.3967, 0.9835, 0.8015], ["Ta", 0.1478, 0.0076, 0.7121], ["Ta", 0.1568, 0.0191, 0.9406], ["O", 0.2633, 0.4495, 0.9145], ["O", 0.0229, 0.0227, 0.9625], ["O", 0.7793, 0.1358, 0.8504], ["O", 0.9946, 0.0331, 0.7212], ["O", 0.3251, 0.6824, 0.8859], ["Ta", 0.043, 0.394, 0.6559], ["B", 0.3175, 0.9975, 0.6326], ["B", 0.1893, 0.7726, 0.7337], ["O", 0.6213, 0.8373, 0.6316], ["O", 0.7188, 0.56, 0.8638], ["O", 0.5322, 0.9038, 0.852], ["O", 0.7262, 0.4228, 0.7456], ["O", 0.5209, 0.9873, 0.9614], ["O", 0.7611, 0.1402, 0.7172], ["Ta", 0.63, 0.4617, 0.7104], ["O", 0.6374, 0.2715, 0.9624], ["O", 0.7067, 0.8044, 0.7572], ["O", 0.8628, 0.3511, 0.6718], ["O", 0.8403, 0.2211, 0.6327], ["Ta", 0.709, 0.9852, 0.8759], ["Ta", 0.3482, 0.3728, 0.9387], ["Ta", 0.5696, 0.6507, 0.77], ["O", 0.1939, 0.6574, 0.7271], ["O", 0.7399, 0.8261, 0.8591], ["O", 0.0807, 0.8467, 0.8107], ["O", 0.2159, 0.5324, 0.6719]]}, "structure_after_r2scan": {"lattice_angstrom": [[9.567, 5.524, 0.0], [-9.567, 5.524, 0.0], [0.0, 0.0, 47.292]], "sites_fractional": [["Ga", 0.002, 0.5021, 0.5914], ["Ga", 0.1662, 0.833, 0.5928], ["Ga", 0.0003, 0.9996, 0.5928], ["Ga", 0.1635, 0.3346, 0.5908], ["Ga", 0.3333, 0.6685, 0.593], ["Ga", 0.3332, 0.1641, 0.5914], ["Ga", 0.5044, 0.5021, 0.594], ["Ga", 0.6614, 0.8325, 0.5942], ["Ga", 0.4955, 0.9998, 0.5934], ["Ga", 0.6685, 0.3304, 0.5958], ["Ga", 0.8338, 0.6671, 0.5927], ["Ga", 0.8325, 0.1704, 0.5938], ["N", 0.1671, 0.6683, 0.579], ["N", 0.3311, 0.9995, 0.5774], ["N", 0.1675, 0.1684, 0.5792], ["N", 0.3357, 0.4999, 0.5803], ["N", 0.4982, 0.8352, 0.5795], ["N", 0.5028, 0.3329, 0.5811], ["N", 0.6684, 0.6698, 0.5798], ["N", 0.8318, 0.0011, 0.5814], ["N", 0.6645, 0.1648, 0.58], ["N", 0.8317, 0.499, 0.5803], ["N", 0.9998, 0.8339, 0.5795], ["N", 0.9974, 0.3334, 0.5781], ["Ga", 0.1671, 0.6675, 0.5382], ["Ga", 0.3333, 0.9996, 0.5376], ["Ga", 0.167, 0.1666, 0.5381], ["Ga", 0.3343, 0.5004, 0.5387], ["Ga", 0.4998, 0.8342, 0.5386], ["Ga", 0.5012, 0.3333, 0.5391], ["Ga", 0.6671, 0.6676, 0.5387], ["Ga", 0.8327, 0.0002, 0.5393], ["Ga", 0.666, 0.1663, 0.5389], ["Ga", 0.8325, 0.4994, 0.5388], ["Ga", 0.0005, 0.8334, 0.5384], ["Ga", 0.999, 0.333, 0.5377], ["N", 0.0, 0.5, 0.5248], ["N", 0.1667, 0.8333, 0.5248], ["N", 0.0, 0.0, 0.5248], ["N", 0.1667, 0.3333, 0.5248], ["N", 0.3333, 0.6667, 0.5248], ["N", 0.3333, 0.1667, 0.5248], ["N", 0.5, 0.5, 0.5248], ["N", 0.6667, 0.8333, 0.5248], ["N", 0.5, 0.0, 0.5248], ["N", 0.6667, 0.3333, 0.5248], ["N", 0.8333, 0.6667, 0.5248], ["N", 0.8333, 0.1667, 0.5248], ["Ga", 0.0, 0.5, 0.4834], ["Ga", 0.1667, 0.8333, 0.4834], ["Ga", 0.0, 0.0, 0.4834], ["Ga", 0.1667, 0.3333, 0.4834], ["Ga", 0.3333, 0.6667, 0.4834], ["Ga", 0.3333, 0.1667, 0.4834], ["Ga", 0.5, 0.5, 0.4834], ["Ga", 0.6667, 0.8333, 0.4834], ["Ga", 0.5, 0.0, 0.4834], ["Ga", 0.6667, 0.3333, 0.4834], ["Ga", 0.8333, 0.6667, 0.4834], ["Ga", 0.8333, 0.1667, 0.4834], ["N", 0.1667, 0.6667, 0.4699], ["N", 0.3333, 1.0, 0.4699], ["N", 0.1667, 0.1667, 0.4699], ["N", 0.3333, 0.5, 0.4699], ["N", 0.5, 0.8333, 0.4699], ["N", 0.5, 0.3333, 0.4699], ["N", 0.6667, 0.6667, 0.4699], ["N", 0.8333, 1.0, 0.4699], ["N", 0.6667, 0.1667, 0.4699], ["N", 0.8333, 0.5, 0.4699], ["N", 0.0, 0.8333, 0.4699], ["N", 1.0, 0.3333, 0.4699], ["Ga", 0.1667, 0.6667, 0.4285], ["Ga", 0.3333, 1.0, 0.4285], ["Ga", 0.1667, 0.1667, 0.4285], ["Ga", 0.3333, 0.5, 0.4285], ["Ga", 0.5, 0.8333, 0.4285], ["Ga", 0.5, 0.3333, 0.4285], ["Ga", 0.6667, 0.6667, 0.4285], ["Ga", 0.8333, 1.0, 0.4285], ["Ga", 0.6667, 0.1667, 0.4285], ["Ga", 0.8333, 0.5, 0.4285], ["Ga", 0.0, 0.8333, 0.4285], ["Ga", 1.0, 0.3333, 0.4285], ["N", 0.0, 0.5, 0.415], ["N", 0.1667, 0.8333, 0.415], ["N", 0.0, 0.0, 0.415], ["N", 0.1667, 0.3333, 0.415], ["N", 0.3333, 0.6667, 0.415], ["N", 0.3333, 0.1667, 0.415], ["N", 0.5, 0.5, 0.415], ["N", 0.6667, 0.8333, 0.415], ["N", 0.5, 0.0, 0.415], ["N", 0.6667, 0.3333, 0.415], ["N", 0.8333, 0.6667, 0.415], ["N", 0.8333, 0.1667, 0.415], ["Ga", 0.0, 0.5, 0.3736], ["Ga", 0.1667, 0.8333, 0.3736], ["Ga", 0.0, 0.0, 0.3736], ["Ga", 0.1667, 0.3333, 0.3736], ["Ga", 0.3333, 0.6667, 0.3736], ["Ga", 0.3333, 0.1667, 0.3736], ["Ga", 0.5, 0.5, 0.3736], ["Ga", 0.6667, 0.8333, 0.3736], ["Ga", 0.5, 0.0, 0.3736], ["Ga", 0.6667, 0.3333, 0.3736], ["Ga", 0.8333, 0.6667, 0.3736], ["Ga", 0.8333, 0.1667, 0.3736], ["N", 0.1667, 0.6667, 0.3601], ["N", 0.3333, 1.0, 0.3601], ["N", 0.1667, 0.1667, 0.3601], ["N", 0.3333, 0.5, 0.3601], ["N", 0.5, 0.8333, 0.3601], ["N", 0.5, 0.3333, 0.3601], ["N", 0.6667, 0.6667, 0.3601], ["N", 0.8333, 1.0, 0.3601], ["N", 0.6667, 0.1667, 0.3601], ["N", 0.8333, 0.5, 0.3601], ["N", 0.0, 0.8333, 0.3601], ["N", 1.0, 0.3333, 0.3601], ["H", 0.3333, 1.0, 0.3385], ["H", 0.1667, 0.1667, 0.3385], ["H", 0.3333, 0.5, 0.3385], ["H", 0.5, 0.8333, 0.3385], ["H", 0.6667, 0.6667, 0.3385], ["H", 0.6667, 0.1667, 0.3385], ["H", 0.8333, 0.5, 0.3385], ["H", 0.0, 0.8333, 0.3385], ["H", 1.0, 0.3333, 0.3385], ["Ga", 0.9996, 0.4994, 0.9975], ["Ga", 0.1682, 0.8366, 0.9986], ["Ga", 0.0002, 0.0007, 0.0012], ["Ga", 0.169, 0.3355, 0.0016], ["Ga", 0.3366, 0.675, 0.9998], ["Ga", 0.3344, 0.17, 0.9989], ["Ga", 0.4981, 0.4999, 0.0035], ["Ga", 0.6662, 0.8311, 0.0007], ["Ga", 0.5026, 0.9996, 0.0007], ["Ga", 0.6633, 0.3275, 0.9995], ["Ga", 0.8309, 0.6612, 0.0009], ["Ga", 0.8334, 0.1636, 0.0025], ["N", 0.1646, 0.6681, 0.0123], ["N", 0.3358, 0.0033, 0.0127], ["N", 0.1681, 0.1676, 0.0142], ["N", 0.3333, 0.5064, 0.0142], ["N", 0.5043, 0.8359, 0.0147], ["N", 0.4998, 0.3321, 0.0138], ["N", 0.6671, 0.6654, 0.0149], ["N", 0.8333, 0.9966, 0.0142], ["N", 0.6669, 0.1649, 0.0147], ["N", 0.8319, 0.4943, 0.0128], ["N", 0.9988, 0.8309, 0.0129], ["N", 0.0008, 0.3343, 0.013], ["Ga", 0.1661, 0.6669, 0.054], ["Ga", 0.3337, 0.0006, 0.0544], ["Ga", 0.1674, 0.1669, 0.0551], ["Ga", 0.3332, 0.5017, 0.0553], ["Ga", 0.5007, 0.8337, 0.0553], ["Ga", 0.5, 0.3322, 0.055], ["Ga", 0.6672, 0.6671, 0.0556], ["Ga", 0.8331, 0.999, 0.0553], ["Ga", 0.6661, 0.1663, 0.0554], ["Ga", 0.8332, 0.4987, 0.0544], ["Ga", 0.0001, 0.8328, 0.0546], ["Ga", 0.0003, 0.3344, 0.0547], ["N", 0.0, 0.5, 0.0685], ["N", 0.1667, 0.8333, 0.0685], ["N", 0.0, 0.0, 0.0685], ["N", 0.1667, 0.3333, 0.0685], ["N", 0.3333, 0.6667, 0.0685], ["N", 0.3333, 0.1667, 0.0685], ["N", 0.5, 0.5, 0.0685], ["N", 0.6667, 0.8333, 0.0685], ["N", 0.5, 0.0, 0.0685], ["N", 0.6667, 0.3333, 0.0685], ["N", 0.8333, 0.6667, 0.0685], ["N", 0.8333, 0.1667, 0.0685], ["Ga", 0.0, 0.5, 0.1098], ["Ga", 0.1667, 0.8333, 0.1098], ["Ga", 0.0, 0.0, 0.1098], ["Ga", 0.1667, 0.3333, 0.1098], ["Ga", 0.3333, 0.6667, 0.1098], ["Ga", 0.3333, 0.1667, 0.1098], ["Ga", 0.5, 0.5, 0.1098], ["Ga", 0.6667, 0.8333, 0.1098], ["Ga", 0.5, 0.0, 0.1098], ["Ga", 0.6667, 0.3333, 0.1098], ["Ga", 0.8333, 0.6667, 0.1098], ["Ga", 0.8333, 0.1667, 0.1098], ["N", 0.1667, 0.6667, 0.1234], ["N", 0.3333, 1.0, 0.1234], ["N", 0.1667, 0.1667, 0.1234], ["N", 0.3333, 0.5, 0.1234], ["N", 0.5, 0.8333, 0.1234], ["N", 0.5, 0.3333, 0.1234], ["N", 0.6667, 0.6667, 0.1234], ["N", 0.8333, 1.0, 0.1234], ["N", 0.6667, 0.1667, 0.1234], ["N", 0.8333, 0.5, 0.1234], ["N", 0.0, 0.8333, 0.1234], ["N", 1.0, 0.3333, 0.1234], ["Ga", 0.1667, 0.6667, 0.1648], ["Ga", 0.3333, 1.0, 0.1648], ["Ga", 0.1667, 0.1667, 0.1648], ["Ga", 0.3333, 0.5, 0.1648], ["Ga", 0.5, 0.8333, 0.1648], ["Ga", 0.5, 0.3333, 0.1648], ["Ga", 0.6667, 0.6667, 0.1648], ["Ga", 0.8333, 1.0, 0.1648], ["Ga", 0.6667, 0.1667, 0.1648], ["Ga", 0.8333, 0.5, 0.1648], ["Ga", 0.0, 0.8333, 0.1648], ["Ga", 1.0, 0.3333, 0.1648], ["N", 0.0, 0.5, 0.1783], ["N", 0.1667, 0.8333, 0.1783], ["N", 0.0, 0.0, 0.1783], ["N", 0.1667, 0.3333, 0.1783], ["N", 0.3333, 0.6667, 0.1783], ["N", 0.3333, 0.1667, 0.1783], ["N", 0.5, 0.5, 0.1783], ["N", 0.6667, 0.8333, 0.1783], ["N", 0.5, 0.0, 0.1783], ["N", 0.6667, 0.3333, 0.1783], ["N", 0.8333, 0.6667, 0.1783], ["N", 0.8333, 0.1667, 0.1783], ["Ga", 0.0, 0.5, 0.2197], ["Ga", 0.1667, 0.8333, 0.2197], ["Ga", 0.0, 0.0, 0.2197], ["Ga", 0.1667, 0.3333, 0.2197], ["Ga", 0.3333, 0.6667, 0.2197], ["Ga", 0.3333, 0.1667, 0.2197], ["Ga", 0.5, 0.5, 0.2197], ["Ga", 0.6667, 0.8333, 0.2197], ["Ga", 0.5, 0.0, 0.2197], ["Ga", 0.6667, 0.3333, 0.2197], ["Ga", 0.8333, 0.6667, 0.2197], ["Ga", 0.8333, 0.1667, 0.2197], ["N", 0.1667, 0.6667, 0.2332], ["N", 0.3333, 1.0, 0.2332], ["N", 0.1667, 0.1667, 0.2332], ["N", 0.3333, 0.5, 0.2332], ["N", 0.5, 0.8333, 0.2332], ["N", 0.5, 0.3333, 0.2332], ["N", 0.6667, 0.6667, 0.2332], ["N", 0.8333, 1.0, 0.2332], ["N", 0.6667, 0.1667, 0.2332], ["N", 0.8333, 0.5, 0.2332], ["N", 0.0, 0.8333, 0.2332], ["N", 1.0, 0.3333, 0.2332], ["H", 0.3333, 1.0, 0.2548], ["H", 0.1667, 0.1667, 0.2548], ["H", 0.3333, 0.5, 0.2548], ["H", 0.5, 0.8333, 0.2548], ["H", 0.6667, 0.6667, 0.2548], ["H", 0.6667, 0.1667, 0.2548], ["H", 0.8333, 0.5, 0.2548], ["H", 0.0, 0.8333, 0.2548], ["H", 1.0, 0.3333, 0.2548], ["O", 0.4856, 0.0489, 0.7496], ["O", 0.008, 0.8568, 0.6819], ["O", 0.0299, 0.5409, 0.9091], ["O", 0.498, 0.2532, 0.7842], ["O", 0.1828, 0.8895, 0.9608], ["O", 0.9009, 0.5471, 0.7959], ["B", 0.3319, 0.6165, 0.6563], ["O", 0.8453, 0.3367, 0.9266], ["O", 0.5509, 0.7808, 0.8986], ["O", 0.2047, 0.3527, 0.9635], ["B", 0.0896, 0.9478, 0.8151], ["O", 0.9886, 0.9533, 0.8312], ["Ta", 0.4583, 0.8382, 0.8153], ["O", 0.2368, 0.1223, 0.6847], ["O", 0.2439, 0.1935, 0.9116], ["Ta", 0.3539, 0.0771, 0.7778], ["B", 0.7815, 0.2858, 0.6458], ["O", 0.2026, 0.8661, 0.6307], ["B", 0.839, 0.5907, 0.8662], ["Ta", 0.1014, 0.6752, 0.7969], ["Ta", 0.9642, 0.9149, 0.8714], ["O", 0.946, 0.1456, 0.7583], ["O", 0.9648, 0.2315, 0.8044], ["O", 0.4338, 0.5566, 0.859], ["O", 0.1982, 0.0558, 0.801], ["O", 0.0678, 0.3483, 0.7212], ["O", 0.0341, 0.1965, 0.678], ["O", 0.5041, 0.7117, 0.7993], ["O", 0.8858, 0.0206, 0.8875], ["Ta", 0.1958, 0.4863, 0.7484], ["O", 0.9332, 0.7294, 0.8664], ["O", 0.0679, 0.4534, 0.8657], ["O", 0.3026, 0.1144, 0.6307], ["O", 0.0061, 0.5099, 0.9592], ["O", 0.6459, 0.5355, 0.7907], ["O", 0.7543, 0.2416, 0.7728], ["Ta", 0.662, 0.6518, 0.9429], ["B", 0.2094, 0.185, 0.8821], ["B", 0.4185, 0.7673, 0.9015], ["O", 0.2542, 0.0745, 0.7439], ["O", 0.7538, 0.7251, 0.909], ["O", 0.5186, 0.4307, 0.678], ["B", 0.471, 0.4314, 0.6512], ["O", 0.4027, 0.852, 0.9202], ["Ta", 0.7737, 0.1743, 0.8115], ["O", 0.3579, 0.7284, 0.9628], ["O", 0.7987, 0.5724, 0.6943], ["O", 0.1063, 0.2925, 0.6289], ["Ta", 0.6523, 0.1871, 0.7365], ["Ta", 0.7125, 0.409, 0.7874], ["O", 0.4624, 0.6731, 0.669], ["B", 0.0294, 0.2338, 0.7793], ["O", 0.0258, 0.4911, 0.6295], ["Ta", 0.8431, 0.7189, 0.668], ["O", 0.1088, 0.5253, 0.7776], ["O", 0.5771, 0.2443, 0.7064], ["B", 0.9622, 0.4654, 0.9328], ["O", 0.1642, 0.3275, 0.7727], ["B", 0.9924, 0.4974, 0.8815], ["O", 0.6413, 0.9952, 0.8015], ["O", 0.2227, 0.2987, 0.8688], ["Ta", 0.2479, 0.4825, 0.8758], ["Ta", 0.6073, 0.6376, 0.8778], ["O", 0.7128, 0.3047, 0.8205], ["B", 0.4223, 0.8509, 0.9488], ["Ta", 0.6986, 0.1702, 0.941], ["Ta", 0.9463, 0.155, 0.718], ["O", 0.5161, 0.5115, 0.9138], ["Ta", 0.1649, 0.169, 0.6512], ["O", 0.4535, 0.0173, 0.6303], ["O", 0.3192, 0.1896, 0.9591], ["O", 0.6611, 0.0653, 0.9064], ["O", 0.0415, 0.9094, 0.9101], ["O", 0.6568, 0.7949, 0.9621], ["O", 0.5535, 0.5017, 0.7362], ["O", 0.7927, 0.6291, 0.9625], ["O", 0.3866, 0.5842, 0.7506], ["O", 0.8082, 0.1348, 0.9641], ["O", 0.6976, 0.3277, 0.6344], ["B", 0.5913, 0.7531, 0.6563], ["O", 0.1659, 0.7806, 0.7626], ["O", 0.4917, 0.4917, 0.9641], ["O", 0.5582, 0.5199, 0.6315], ["O", 0.3336, 0.3464, 0.6452], ["O", 0.7055, 0.7668, 0.6726], ["O", 0.1884, 0.8392, 0.7143], ["O", 0.1614, 0.0614, 0.8693], ["O", 0.8626, 0.6824, 0.6314], ["O", 0.2551, 0.7005, 0.8199], ["O", 0.0251, 0.0193, 0.6316], ["O", 0.3147, 0.6497, 0.6304], ["O", 0.8805, 0.4947, 0.8689], ["O", 0.3873, 0.9555, 0.8005], ["Ta", 0.1439, 0.9851, 0.7113], ["Ta", 0.1481, 0.0115, 0.9402], ["O", 0.253, 0.4429, 0.9138], ["O", 0.0154, 0.0166, 0.9622], ["O", 0.7689, 0.1202, 0.8505], ["O", 0.9912, 0.0102, 0.7204], ["O", 0.3101, 0.6729, 0.886], ["Ta", 0.0369, 0.3783, 0.6561], ["B", 0.3205, 0.9926, 0.6324], ["B", 0.1803, 0.7481, 0.7343], ["O", 0.6211, 0.821, 0.6317], ["O", 0.6979, 0.5448, 0.8632], ["O", 0.5253, 0.8873, 0.8518], ["O", 0.7177, 0.3973, 0.7452], ["O", 0.5105, 0.9832, 0.961], ["O", 0.7588, 0.1193, 0.7171], ["Ta", 0.6238, 0.4362, 0.7093], ["O", 0.6288, 0.2668, 0.9623], ["O", 0.7034, 0.783, 0.7547], ["O", 0.8561, 0.3365, 0.6717], ["O", 0.8345, 0.2088, 0.6325], ["Ta", 0.6989, 0.9731, 0.8765], ["Ta", 0.3352, 0.3653, 0.9383], ["Ta", 0.5676, 0.6314, 0.7683], ["O", 0.1845, 0.6326, 0.7277], ["O", 0.7289, 0.8134, 0.8596], ["O", 0.081, 0.8198, 0.8134], ["O", 0.2133, 0.5149, 0.6713]]}, "definitions": "The barrier for holes is the channel's valence edge less the insulator's, and that for electrons is the insulator's conduction edge less the channel's. By our own rule, the glass's valence edge passes over one filled level for every 20 anions, which in oxides usually puts it 0.2 to 0.7 eV under the highest, and with nitrogen can put it further. Its conduction edge passes over up to as many empty levels that are spread over fewer than ten atoms.", "run_times": ["r²SCAN and HSE06 on the channel's crystal (4 atoms): 11 s on 16 vCPUs (Intel Xeon).", "melt, quench and vibrations of the glass with PET-MAD, 6 runs (105 atoms): 1,685 to 2,879 s each on 4 vCPUs (AMD EPYC).", "r²SCAN relaxation of the glass in the DFT code, 6 runs (105 atoms): 260 to 585 s each on 16 vCPUs (AMD EPYC, Intel Xeon).", "levels of the glass in the DFT code, once with HSE06 and twice with dielectric-dependent PBE0, 6 runs (105 atoms): 234 to 442 s each on 16 vCPUs (AMD EPYC).", "melt and quench of the insulator on the channel with PET-MAD, 10 runs (289 atoms): 1,073 to 2,829 s each on 16 vCPUs (AMD EPYC).", "r²SCAN relaxation of the stack in the DFT code, 10 runs (379 atoms): 399 to 1,806 s each on 16 vCPUs (AMD EPYC, Intel Xeon)."]}